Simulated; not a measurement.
{"formula": "Ca2Pt2Sb", "space_group": "C2/c", "property": "Mössbauer parameters", "of": {"nucleus": "121Sb"}, "method": {"name": "r²SCAN", "program": "dft", "known_error": "In our tests its isomer shifts missed 16 measured ones by 0.5 mm/s on average, and its quadrupole couplings missed 83 measured ones of various elements, three of them Sb's, by 10% in the median."}, "notes": ["The parameters are for atoms at rest. Velocities are for the γ ray of 37.13 keV. The coupling is eQVzz, for the ground level's tabulated quadrupole moment Q of −543 mb (Stone, IAEA, INDC(NDS)-0833, 2021).", "The isomer shift is against InSb, from the density at the nucleus by a straight line that is fitted to the measured shifts of 16 sites. In our tests that line put InSb itself at +0.47 mm/s, and not at zero. How well it ranks similar crystals hasn't been tested.", "Spin–orbit coupling is left out, which can move the gradients at and beside Pt and Sb. In our tests it moved some heavy elements' by next to nothing, and Bi's in Bi₂Se₃ by over half."], "values": {"sites": {"Sb": {"isomer_shift_mm_per_s": 1.53, "quadrupole_coupling_mm_per_s": -4.22, "Vzz_1e21_V_per_m2": 9.62, "asymmetry": 0.72, "Vzz_axis": "at 83° to its shortest bond (to Pt)"}}}, "structure": {"cell": {"a": 9.897, "b": 5.629, "c": 8.241, "beta": 103.73}, "sites": [["Ca", "8f", 0.1509, 0.1448, 0.1528], ["Pt", "8f", 0.1334, 0.3731, 0.4909], ["Sb", "4e", 0, 0.6676, 0.25]], "relaxed_in": "r²SCAN", "starting_structure": "a calculated one, made by putting other elements into a structure from the Materials Project or the Crystallography Open Database and relaxing it with the learned potential PET-OMat"}, "ground_state": {"method": "r²SCAN", "program": "dft", "energy_above_hull_meV_per_atom": 22, "magnetic_order": "none"}, "notes_on_the_results": {"notes": ["By Löwdin's projections, Sb's valence shell holds 1.57 s and 3.75 p electrons, of which the p orbital along the axis of Vzz holds 1.18 electrons, and the two across it 1.28 each on average. These counts move charge from anions to cations, so they compare only between sites with like neighbours, and to about 0.03 electron. In our tests an imbalance of under 0.2 electron followed the gradient poorly. In a few test crystals an s electron was worth about −19 mm/s of shift, and a p electron +1."]}, "run_times": {"this_property": ["r²SCAN single point with electric field gradients, 2 runs (10 atoms): 24 s (1,008 k-points) and 39 s (1,920 k-points) on 16 vCPUs (AMD EPYC).", "r²SCAN single point (10 atoms, 405 k-points): 16 s on 16 vCPUs (AMD EPYC).", "Together these used 21 vCPU-minutes."]}}